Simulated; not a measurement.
{"formula": "CaVSbO6", "space_group": "P-31c", "property": "band gap", "method": {"name": "HSE06, without phonons or spin–orbit coupling, but for the values that name the coupling", "program": "dft", "known_error": "In our tests on 25 oxides of early transition metals to which it gave 2 to 4 eV, HSE06 missed the measured gap, mostly an edge of absorption, by 0.4 eV on average, and was usually too wide."}, "notes": ["HSE06's band edges were sought on its k-mesh, at points where the ground state's bands lie at or near their edges, and where its own levels pointed to a narrower gap. So a place that symmetry doesn't fix is usually taken from those bands, and is only rough.", "The change that spin–orbit coupling makes to the gap is from HSE06 made self-consistent with it.", "Coordinates of k are in the reciprocal axes of the conventional cell."], "values": {"band_gap_eV": 3.18, "gap_type": "indirect", "valence_top_at": "near k = (0.29, 0.08, 0)", "conduction_bottom_at": "Γ", "least_direct_gap_eV": 3.24, "least_direct_gap_at": "Γ", "band_gap_with_spin_orbit_eV": 3.18, "least_direct_gap_with_spin_orbit_eV": 3.23}, "structure": {"cell": {"a": 5.121, "c": 9.995}, "sites": [["Ca", "2b", 0, 0, 0], ["V", "2c", "1/3", "2/3", 0.25], ["Sb", "2d", "2/3", "1/3", 0.25], ["O", "12i", 0.0143, 0.3825, 0.1435]], "relaxed_in": "r²SCAN", "starting_structure": "a calculated one from the Alexandria database"}, "ground_state": {"method": "r²SCAN", "program": "dft", "energy_above_hull_meV_per_atom": 87, "band_gap_eV": 2.06, "band_gap_with_spin_orbit_eV": 2.06, "magnetic_order": "none"}, "run_times": {"this_property": ["HSE06 single point with band energies, 2 runs (18 atoms): 16 s (32 k-points, bands at 1 k-point) and 38 s (48 k-points, bands at 4 k-points) on 16 vCPUs (AMD EPYC).", "HSE06+SOC single point with band energies (18 atoms, 32 k-points, bands at 1 k-point): 63 s on 32 vCPUs (AMD EPYC).", "Together these used 48 vCPU-minutes."]}}